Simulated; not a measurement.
{"property": "adsorption energy", "adsorbate": "Co(CO)3(NO)", "adsorbate_name": "tricarbonyl(nitrosyl)cobalt", "adsorbate_formula": "C3CoNO4", "surface": "α-quartz SiO₂(0001) with 9.7 geminal silanols per nm²", "series": ["Adsorption of compounds of Co on α-quartz SiO₂(0001) with 9.7 geminal silanols per nm², changing the ligands", "Adsorption of Co(CO)3(NO) on hydroxylated SiO₂, changing its form and face"], "definition": "The energy of the slab with one adsorbate, less those of the relaxed clean slab and the free adsorbate, so that a negative one means binding. It has no zero-point, thermal or spin–orbit term.", "method": "Plane-wave PAW DFT, with a dipole correction and Gaussian smearing of 0.01 eV, extrapolated to none. r²SCAN+rVV10 relaxed the slabs at a cutoff of 570 eV with the Γ point. rev-vdW-DF2, RPBE-D3, HSE06-D3 and ωB97M-V are self-consistent single points on those structures, at 510 eV (570 for ωB97M-V). D3 is the dftd3 library's, with zero damping for RPBE and Becke–Johnson damping for HSE06. The free adsorbate is in a box, at Γ, relaxed from a conformer that the learned potential OrbMol chose. The DFT code's cutoffs are the middle of a smooth edge, and its single points have its search for lower electronic states. The slab's runs have no spin, and that with the adsorbate was tested for a magnetic state.", "slab": "The slab was cut from the bulk crystal, with five planes of Si. Its lowest layers are held at the bulk's places, and their cut bonds are capped with OH. Its top was annealed with the learned potential PET-MAD-S 1.6, and r²SCAN+rVV10 then chose among several forms. Its cell has 35 Si, 84 O and 28 H, and one adsorbate on one side, which is 0.70 per nm².", "search": "The learned potential PET-MAD with D3 and another learned potential proposed poses from 240 starts and 48 further moves. DFT took a few steps in 10 trials, and went on to relax 4. The search was for the whole molecule, and didn't look for its reactions, whose products may lie much lower. Starts were put in contact, so a barrier may lie between the gas and a structure here.", "known_errors": "Against 14 measured energies of small molecules on hydroxylated silica, r²SCAN+rVV10 failed our check. It missed them by 0.51 eV on average (95% of their mean), mostly binding too strongly, and changes between like cases by 0.30 eV (326%). The other methods' errors in the energies were 83% in rev-vdW-DF2, 78% in RPBE-D3, 101% in HSE06-D3 and 93% in ωB97M-V. All but one of those cases set a powder against the best site of a small patch of glass, which has deep hollows and strained Si. They leave out additions across a Si–O bond, by a rule made after the first results. On quartz, the one crystal, r²SCAN+rVV10's error was 5%. None of those adsorbates had Co. In 76 adsorptions of molecules on silicon and, less often, its oxide and nitride, mostly weak ones, the mean differences from our values corrected to CCSD(T) were 8% (0.05 eV) for r²SCAN+rVV10, 10% for rev-vdW-DF2, 12% for ωB97M-V, 15% for RPBE-D3 and 17% for HSE06-D3. In 70 random cases, two searches that were at least as thorough as this one differed by over 0.05 eV in five (by up to 1.2 eV, or about 50%), and in a sixth only one of them found a minimum with the molecule whole. So a lower structure is missed in a few per cent or more. In 25 cases, 1.3 to 2 times the area moved the energy by 0.02 eV on average (1%), and 0.19 at most. In 27 cases on nine crystalline faces, a slab half as thick again moved it by 0.01 eV on average (1%) and 0.08 at most, but on rutile TiO₂(110) the thickness moved it by up to 0.3 eV (12%).", "adsorption_energy_eV": {"r²SCAN+rVV10": -0.51, "rev-vdW-DF2": -0.37, "RPBE-D3": -0.39, "HSE06-D3": -0.43, "ωB97M-V": -0.5}, "agreement": "The 5 functionals agree on the sign. They span 0.14 eV, or 27% of r²SCAN+rVV10's value.", "log10_of_the_desorption_rate_per_s": {"about": "Only an estimate, which takes the binding energy for the barrier. Its prefactor of 1e16 per second is assumed, and could be off by two or three powers of ten. Each 0.1 eV of error in the energy is about another, and r²SCAN+rVV10 mostly binds too strongly, so the true rate is probably higher, and may lie outside the range. A reaction may come first.", "150 °C": {"r²SCAN+rVV10": 10, "range_over_the_functionals": [10, 12]}, "300 °C": {"r²SCAN+rVV10": 12, "range_over_the_functionals": [12, 13]}}, "in_r²SCAN+rVV10": {"geometry": {"about": "A bond here is a distance within 0.4 Å of the sum of two covalent radii, or 0.3 Å with H.", "binding": "No atom of it is within bonding distance of the surface, and it has no ordinary hydrogen bond.", "pair_that_comes_nearest_to_a_bond_ang": {"adsorbate Co to surface O": 3.57}, "height_of_its_lowest_O_over_the_outermost_O_ang": 1.86, "largest_move_in_the_slab_but_for_H_ang": {"O": 0.1}, "shortest_distance_to_its_periodic_images_ang": 8.74}, "parts_of_the_energy_eV": {"straining_the_slab": 0.02, "straining_the_adsorbate": 0.01, "joining_the_two_in_those_shapes": -0.54}, "rVV10's_term_within_the_whole_eV": -0.32, "bader_charges_e": {"net_on_the_adsorbate's_atoms": -0.01}, "dipole_of_the_free_adsorbate_debye": 0.54, "shift_of_the_vacuum_level_on_adsorption_eV": -0.18, "other_relaxed_structures": [{"binding": "No atom of it is within bonding distance of the surface, and it has no ordinary hydrogen bond.", "energy_from_the_same_zero_eV": -0.47}], "structure": {"about": "In Å, from the slab's nearest atom, with z along the outward normal.", "cell_ang": [[12.878, 0.0, 0.0], [-6.439, 11.153, 0.0], [0.0, 0.0, 30.0]], "adsorbate": ["Co 0.66 0.78 3.38", "C -0.93 0.51 2.63", "O -1.95 0.33 2.13", "C 1.14 2.30 2.58", "O 1.45 3.26 2.05", "C 1.66 -0.41 2.51", "O 2.30 -1.17 1.95", "N 0.73 0.75 5.01", "O 0.78 0.73 6.16"], "nearest_atoms_of_the_slab": ["H 0.00 0.00 0.00", "H 2.37 1.27 0.13", "H 3.66 3.23 0.13", "H 4.60 -1.54 0.15", "H -1.30 -1.91 0.20", "H 3.32 -3.51 0.25", "H -2.21 2.80 0.22", "O 0.41 0.87 -0.18", "O 3.32 1.44 0.21", "O -0.34 -1.72 0.21", "O -1.25 3.00 0.24", "H 1.48 6.03 0.25", "O 1.84 -1.73 -1.28", "O 0.90 3.07 -1.29", "O 4.28 -3.32 0.24", "O 5.01 -0.69 -0.07", "H -0.93 4.81 0.12", "O 4.09 4.09 -0.08", "O 1.31 -3.88 -0.06", "O -2.76 -0.12 -1.28", "Si 0.59 -2.63 -0.79", "Si -0.34 2.15 -0.82", "H -4.59 1.62 0.12", "O -4.93 -0.13 0.22", "O 2.43 6.24 0.23", "O -3.26 -2.28 -0.08", "O -0.52 5.67 -0.08", "Si 4.27 0.55 -0.79"]}}, "orbital_levels_from_the_vacuum_eV": {"about": "A thin slab's edges differ from a thick crystal's, and may be those of either face. An empty level within 1.2 eV of the vacuum is left out.", "r²SCAN+rVV10": {"clean_slab_over_the_whole_zone": {"highest_filled": -8.37, "lowest_empty": -1.91}, "free_adsorbate": {"highest_filled": -6.6, "lowest_empty": -3.25}, "with_the_adsorbate_on_the_mesh": {"highest_filled": -6.56, "lowest_empty": -3.23, "shares_of_those_on_the_adsorbate": [1.0, 1.0]}}, "HSE06": {"clean_slab_over_the_whole_zone": {"highest_filled": -9.29, "lowest_empty": -1.64}, "free_adsorbate": {"highest_filled": -7.08, "lowest_empty": -2.65}, "with_the_adsorbate_on_the_mesh": {"highest_filled": -7.04, "lowest_empty": -2.64, "shares_of_those_on_the_adsorbate": [1.0, 1.0]}}}, "runs_below": "They are those on the slab with its adsorbate, and any that ran out of memory. The references' had like inputs, and are left out with their warnings. The first steps were stopped after six on purpose, which the DFT code can call a failure.", "run_times": ["relaxations with a learned potential, and not DFT (156 atoms): 72 s on one shared H100.", "search for poses with the learned potential PET-MAD-S 1.6.0 and D3 (156 atoms): 2,194 s on 16 vCPUs (AMD EPYC).", "r²SCAN+rVV10 first steps from several poses in the DFT code, 3 runs (156 atoms): 149 to 312 s each on 8 vCPUs (AMD EPYC).", "r²SCAN+rVV10 relaxation, 4 runs (156 atoms): 124 to 686 s each on 8 vCPUs (AMD EPYC, Intel Xeon).", "r²SCAN+rVV10 single point, 2 runs (156 atoms): 239 to 376 s each on 8 vCPUs (AMD EPYC).", "rev-vdW-DF2 and RPBE single points (156 atoms): 38 s on 8 vCPUs (AMD EPYC).", "HSE06 single point (156 atoms): 487 s on 8 vCPUs (AMD EPYC).", "run in the DFT code that needed more memory: 877 s on 8 vCPUs (Intel Xeon).", "ωB97M-V single point (156 atoms): 1,530 s on 16 vCPUs (AMD EPYC)."]}